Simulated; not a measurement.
{"formula": "V4Ru3Rh", "space_group": "P4/mmm", "property": "magnetic ground state among collinear orders", "method": {"name": "r²SCAN", "program": "dft", "known_error": "On metals of V to Ni other than oxides and halides in our tests, it told rightly whether a magnet has a net moment or is an antiferromagnet in 82 of 96, made strong magnets' net moments 14% too large on average, and gave moments to 13 of 22 that have no magnetic order. Its competing phases and elements may have used any of our builds. Put on one zero, their energies agreed within 0.13 meV per atom in nine of ten, but about one magnetic run in fifty ended in another state."}, "notes": ["The moments are spins alone, and a site's is that within a sphere whose radius is about 0.4 of its atom's shortest bond.", "A label such as V1 counts that element's sites, in the structure's order.", "Plain r²SCAN's moments in the antiferromagnetic metals that we tested were about right where the measured ones are large, but 1 to 2 μB too high where those are about 2 μB or less. Plain r²SCAN also gives moments, small or large, to many metals that have no magnetic order."], "caution": "Some of these results are doubtful; see the notes after them.", "values": {"magnetic_order": "antiferromagnetic", "kind_of_order_is_decided_in_this_method": true, "net_moment_μB_per_formula_unit": 0.0, "site_moments_μB": {"V1": [0.66, -0.66], "V2": [1.06, -1.06], "Ru2": [0.04, -0.04]}, "list_of_orders": [{"order": "the ground state's order (spins opposed in none of the V1–V1 pairs at 2.89 Å, none of the V2–V2 pairs at 2.89 Å, all of the V1–V1 pairs at 3.17 Å, all of the V1–V2 pairs at 3.19 Å and all of the V2–V2 pairs at 3.43 Å)", "energy_meV_per_magnetic_atom": -4.3}, {"order": "spins opposed in none of the V1–V1 pairs at 2.89 Å, none of the V2–V2 pairs at 2.89 Å, all of the V1–V1 pairs at 3.17 Å, all of the V1–V2 pairs at 3.19 Å and none of the V2–V2 pairs at 3.43 Å", "energy_meV_per_magnetic_atom": -4.3}, {"order": "spins opposed in none of the V1–V1 pairs at 2.89 Å, none of the V2–V2 pairs at 2.89 Å, none of the V1–V1 pairs at 3.17 Å, all of the V1–V2 pairs at 3.19 Å and none of the V2–V2 pairs at 3.43 Å", "energy_meV_per_magnetic_atom": 0}]}, "structure": {"cell": {"a": 2.892, "c": 12.972}, "sites": [["V", "2g", 0, 0, 0.1218], ["V", "2g", 0, 0, 0.3679], ["Ru", "1c", 0.5, 0.5, 0], ["Ru", "2h", 0.5, 0.5, 0.2406], ["Rh", "1d", 0.5, 0.5, 0.5]], "relaxed_in": "r²SCAN", "starting_structure": "a calculated one from the Alexandria database"}, "ground_state": {"method": "r²SCAN", "program": "dft", "energy_above_hull_meV_per_atom": 69}, "notes_on_the_results": {"notes": ["By their coarse meshes of k-points, the list's energies can be several meV off.", "Spins are parallel out to 2.89 Å, and opposed in all of the V1–V1 pairs at 3.16 Å and in all of the V1–V2 pairs at 3.19 Å. The spins form alternating (001) layers, 3.2 to 3.4 Å apart.", "This is the lowest state found from 27 collinear starts. The list's distances and energies, per V, are from rougher runs with fewer k-points, on the structure relaxed from parallel spins. With the two compared states relaxed and with the full k-points, this state lies 6.7 meV per V below the state that parallel spins led to. Some spins of a parallel start turned over by themselves, so there is no relaxed parallel state to compare with. The list leaves out further states, from +0.5 up."]}}